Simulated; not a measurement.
{"material": "amorphous As₃₂Si₂₅Te₄₃", "family": "selector and phase-change alloys", "design": {"base": "Te", "second": "Si", "second_percent": 25, "third": "As", "third_percent": 32, "fourth": null, "fourth_percent": 0}, "nominal_atomic_percent": {"As": 32.0, "Si": 25.0, "Te": 43.0}, "method": "One cell of this glass, which learned potentials quenched from the melt and DFT then relaxed. One cell's values scatter about the glass's. The melts were cooled under a load, which was chosen to bring six trial glasses near their measured densities. So fast a quench leaves more disorder than a real glass has, and the composition may really crystallise or unmix. VASP then calculated the cells in r²SCAN+rVV10 at one k-point, without spin. A learned potential proposes how the ions follow a strain or a field, and directions in which it slides are pinned. That can leave one cell's modulus a fifth too high. The moduli are Voigt's averages, an upper bound. Neighbours are counted within 0.4 Å of the sum of their covalent radii but not across four-membered rings, and their means are over the atoms. The mean bond length averages each kind of bond's median. The formation energy is from the elements' crystals and molecules, with no correction. The electrons' responses are plain r²SCAN's. The spectrum is of independent electrons on a finer mesh, with the empty bands raised by HSE06's shift. Tauc's line is fitted where α is 100,000 to 400,000 per cm. The index is at 1550 nm, from that spectrum alone. The index leaves out the defects' absorption, below the Tauc gap or under 0.25 eV in r²SCAN. A nearly gapless cell's index can be a fifth from the others'.", "check_against_measurements": {"summary": "Against measurements on chalcogenide films and glasses, this method's mean error, and its root-mean-square error in a change, were: density 3% low and 4% (32 cases, and 1 with no value); Young's modulus 14% low and 20% (32 cases); index 7% high and 11% (18 cases); dielectric constant κ 4% high and 24% (8 cases, and 2 with no value); Tauc gap 22% low and 29% (27 cases). Over amorphous materials of all sorts, they were 1% high and 2% for 50 bond lengths, and 1% high and 13% for 53 coordination numbers. Between like materials the Tauc gap did no better than predicting no change. There were too few cases to judge dielectric constant κ. No formation energy or thermal conductivity was compared.", "properties": {"density": {"bar": "met", "least_change_taken_as_resolved": "10%"}, "Young's modulus": {"bar": "missed, with an error in a change of 20%, against a bar of 13% and 44% for predicting no change", "least_change_taken_as_resolved": "22%"}, "refractive index": {"bar": "missed, with an error in a change of 11%, against a bar of 3.5% and 22% for predicting no change", "least_change_taken_as_resolved": "13%"}, "mean bond length": {"bar": "missed, with an error in a change of 2.7% among films, against a bar of 2% and 22% for predicting no change", "least_change_taken_as_resolved": "4%"}, "mean coordination number": {"bar": "missed, with an error in a change of 13% (15% among films), against a bar of 10% and 69% for predicting no change", "least_change_taken_as_resolved": "17%"}}, "failed": {"Tauc gap, between like materials": "an error in a change of 29%, against a bar of 9% and 24% for predicting no change"}}, "atoms_in_the_cell": {"As": 32, "Si": 25, "Te": 43}, "density_g_per_cm3": 4.504, "youngs_modulus_gpa": 17.705, "mean_coordination": 2.82, "mean_bond_length_angstrom": 2.518, "formation_energy_ev_per_atom": 0.059, "static_dielectric_constant": 15.708, "refractive_index": 3.488, "tauc_gap_ev": 0.744, "bulk_modulus_gpa": 14.1, "shear_modulus_gpa": 6.858, "electronic_dielectric_constant": 10.415, "hse06_gap_between_levels_at_gamma_ev": 1.006, "failures": [], "structure_from_the_learned_potential": {"cubic_cell_side_angstrom": 14.664, "positions_angstrom": {"As": [[4.708, 12.391, 14.459], [4.222, 10.671, 7.696], [13.45, 8.115, 10.857], [13.694, 4.355, 9.211], [11.292, 10.592, 8.568], [13.175, 13.646, 8.666], [5.534, 5.165, 3.85], [11.305, 5.983, 3.371], [0.722, 0.682, 10.148], [5.087, 10.299, 3.926], [11.695, 12.504, 6.962], [11.325, 10.04, 4.17], [5.413, 13.357, 1.983], [3.584, 12.19, 3.242], [4.029, 3.14, 11.438], [11.434, 1.864, 10.86], [8.248, 8.054, 3.802], [4.258, 1.369, 7.941], [1.036, 7.128, 13.823], [14.003, 0.65, 6.036], [5.87, 6.618, 10.89], [5.703, 2.77, 4.55], [7.908, 11.374, 6.455], [5.104, 8.847, 11.894], [7.873, 0.369, 7.023], [12.894, 11.597, 10.141], [10.158, 9.738, 0.724], [14.413, 8.279, 8.58], [12.832, 7.104, 1.745], [1.04, 11.864, 7.485], [2.749, 11.429, 0.874], [13.495, 9.609, 5.26]], "Si": [[11.36, 3.76, 9.388], [7.959, 2.895, 1.029], [5.55, 11.551, 5.94], [10.186, 1.021, 7.262], [0.184, 10.524, 9.269], [13.798, 11.836, 6.012], [6.09, 3.006, 12.573], [6.335, 9.795, 10.057], [3.867, 5.493, 11.493], [11.176, 0.153, 9.227], [1.048, 7.925, 11.545], [5.462, 2.596, 9.635], [12.158, 9.397, 2.037], [10.496, 7.874, 4.624], [12.523, 8.998, 7.373], [14.314, 0.948, 14.301], [9.272, 6.572, 2.207], [12.251, 12.33, 14.636], [13.727, 2.341, 10.474], [4.818, 3.349, 6.673], [10.751, 1.296, 1.169], [7.873, 12.965, 8.297], [1.795, 3.844, 4.484], [0.172, 6.806, 3.057], [12.999, 5.806, 11.016]], "Te": [[3.189, 5.621, 13.909], [10.62, 7.341, 7.083], [5.773, 8.574, 7.926], [6.984, 11.254, 2.36], [7.2, 9.791, 13.136], [9.775, 2.735, 13.946], [13.964, 11.044, 1.358], [1.446, 4.803, 2.177], [10.27, 3.536, 7.168], [3.29, 14.304, 13.315], [8.692, 9.336, 10.801], [9.546, 13.152, 10.204], [2.11, 6.283, 9.924], [1.835, 2.286, 8.434], [14.578, 13.443, 4.225], [2.181, 9.845, 6.218], [1.863, 8.719, 3.029], [11.524, 0.361, 5.173], [10.493, 5.683, 10.757], [7.534, 5.999, 5.328], [8.321, 13.48, 4.913], [3.331, 8.92, 0.616], [13.607, 5.382, 13.411], [14.413, 6.356, 5.443], [7.119, 5.263, 1.556], [11.215, 10.619, 13.138], [4.463, 13.736, 5.643], [6.449, 4.463, 8.244], [5.789, 1.924, 0.209], [13.234, 13.857, 12.879], [10.382, 13.451, 1.296], [7.237, 1.403, 10.974], [9.824, 7.292, 14.529], [0.576, 2.573, 12.5], [14.117, 3.278, 5.272], [5.929, 12.333, 9.879], [3.075, 5.166, 6.244], [13.14, 2.069, 1.581], [9.173, 1.992, 3.052], [3.306, 1.877, 3.898], [1.739, 0.3, 0.861], [1.86, 10.309, 11.19], [7.272, 5.263, 12.654]]}}, "structure_relaxed_by_dft": {"cubic_cell_side_angstrom": 14.683, "positions_angstrom": {"As": [[4.782, 12.385, 14.441], [4.182, 10.777, 7.649], [13.437, 8.089, 10.858], [13.574, 4.358, 9.202], [11.254, 10.542, 8.645], [13.156, 13.585, 8.743], [5.528, 5.108, 3.974], [11.288, 6.054, 3.431], [0.819, 0.79, 10.226], [5.033, 10.26, 3.923], [11.669, 12.482, 7.04], [11.232, 10.132, 4.198], [5.392, 13.346, 2.041], [3.518, 12.143, 3.186], [4.095, 3.166, 11.525], [11.454, 1.801, 10.927], [8.146, 8.106, 3.815], [4.273, 1.352, 8.085], [1.037, 7.188, 13.872], [14.16, 0.597, 6.057], [5.89, 6.713, 10.967], [5.764, 2.688, 4.599], [7.942, 11.282, 6.471], [5.1, 8.958, 11.988], [7.891, 0.276, 6.981], [12.907, 11.526, 10.179], [10.162, 9.811, 0.719], [14.391, 8.197, 8.558], [12.789, 7.171, 1.808], [0.976, 11.849, 7.443], [2.718, 11.522, 0.732], [13.393, 9.572, 5.243]], "Si": [[11.277, 3.721, 9.478], [8.077, 2.925, 1.119], [5.588, 11.556, 5.904], [10.188, 0.945, 7.32], [0.155, 10.464, 9.2], [13.736, 11.783, 6.007], [6.19, 3.095, 12.635], [6.281, 9.858, 10.084], [3.891, 5.536, 11.543], [11.168, 0.081, 9.304], [1.028, 7.898, 11.554], [5.516, 2.664, 9.7], [12.129, 9.459, 2.085], [10.406, 7.956, 4.641], [12.49, 8.989, 7.399], [14.489, 0.881, 14.224], [9.237, 6.607, 2.266], [12.32, 12.363, 14.518], [13.706, 2.347, 10.45], [4.825, 3.272, 6.71], [10.884, 1.358, 1.127], [7.873, 12.917, 8.28], [1.776, 3.812, 4.479], [0.125, 6.852, 3.095], [12.941, 5.789, 11.063]], "Te": [[3.17, 5.637, 13.956], [10.56, 7.36, 7.082], [5.582, 8.578, 8.031], [6.942, 11.221, 2.332], [7.208, 9.911, 13.212], [9.976, 3.113, 14.152], [13.944, 11.081, 1.356], [1.388, 4.831, 2.198], [10.09, 3.447, 7.306], [3.539, 14.339, 13.165], [8.627, 9.34, 10.844], [9.473, 13.153, 10.251], [2.04, 6.167, 9.999], [1.945, 2.476, 8.575], [14.504, 13.39, 4.172], [2.174, 9.876, 6.154], [1.782, 8.792, 2.898], [11.608, 0.302, 5.27], [10.421, 5.705, 10.764], [7.535, 6.061, 5.383], [8.456, 13.373, 4.925], [3.204, 8.977, 0.426], [13.563, 5.335, 13.444], [14.57, 6.341, 5.486], [7.12, 5.225, 1.667], [11.281, 10.548, 13.124], [4.66, 13.806, 5.527], [6.29, 4.614, 8.292], [6.04, 1.8, 0.168], [13.564, 13.72, 12.788], [10.288, 13.593, 0.785], [7.431, 1.608, 10.989], [9.794, 7.334, 14.594], [0.602, 2.629, 12.423], [14.128, 3.103, 5.192], [5.861, 12.4, 9.826], [3.095, 5.101, 6.22], [13.328, 1.886, 1.563], [9.365, 1.97, 3.1], [3.378, 1.906, 3.788], [2.028, 0.498, 0.643], [1.894, 10.25, 11.084], [7.141, 5.438, 12.911]]}}, "run_times": ["melt and quench on a learned NEP in LAMMPS, and an anneal on PET-MAD-S 1.6, 6 runs (100 atoms): 739 to 815 s each on 4 vCPUs (Intel Xeon).", "r²SCAN+rVV10 relaxation in VASP, 6 runs (100 atoms): 277 to 886 s each on 16 vCPUs (AMD EPYC, Intel Xeon).", "r²SCAN response to a field in VASP, 3 runs (100 atoms): 1,249 to 1,988 s each on 16 vCPUs (AMD EPYC, Intel Xeon).", "r²SCAN+rVV10 force constants in VASP, 3 runs (100 atoms): 402 to 629 s each on 16 vCPUs (AMD EPYC, Intel Xeon).", "r²SCAN+rVV10 elastic constants in VASP, 6 runs (100 atoms): 653 to 1,799 s each on 16 vCPUs (AMD EPYC, Intel Xeon).", "HSE06 levels in VASP, 4 runs (100 atoms): 135 to 194 s each on 16 vCPUs (AMD EPYC, Intel Xeon).", "r²SCAN optical spectrum in VASP, 4 runs (100 atoms): 382 to 686 s each on 16 vCPUs (AMD EPYC, Intel Xeon).", "r²SCAN response to a field in VASP, with no result: 66 s on 16 vCPUs (AMD EPYC)."]}